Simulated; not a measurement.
{"property": "binding energies and charge levels of a defect pair", "host": "crystalline InGaZnO₄, with Ga and Zn ordered in rows", "formula": "InGaZnO4", "space_group": "P2/m", "defect": "Ga on a site of Zn next to W on a site of In", "symbol": "Ga_Zn–W_In", "method": "The defects' values and the gaps are calculated by DFT, and not measured. The main ones are the hybrid HSE06's, with PBE0's and r²SCAN's beside them where those were obtained. The program is the DFT code, a plane-wave PAW code, at 420 eV, with one mean-value k-point in each supercell. In every functional the cell is held at r²SCAN's lattice, and the host's sites and the distances between them are r²SCAN's. At each charge r²SCAN relaxed many starts in the small cell (sites, bonds made or broken, spins and random moves), and the best of those in the main cell. HSE06 then relaxed the best few at the charges that might be stable, with further starts where a carrier might settle on one atom. PBE0, whose gap is wider, relaxed HSE06's lowest states again. Charged cells have Kumagai and Oba's correction (Phys. Rev. B 89, 195205), by our own code, with the static permittivity. Band edges are the perfect crystal's in the same functional, a hybrid's from a coarse mesh plus r²SCAN's change to a fine one, and they aren't shifted to the measured gap. As a check of the size, r²SCAN's lowest structures were relaxed again in the large cell. There is no spin–orbit coupling, dispersion term or vibrational energy. Each run's spin is collinear and fixed. Open shells with no net spin were tried only on dangling bonds in a covalent crystal, or where some moments had turned over by themselves. Holes on separate anions were mostly tried only with parallel spins, so their net spin is undecided.", "known_error": "Against 60 measured levels of pairs, most of them in Si and none a deep one in an oxide, this method's HSE06 missed by 0.09 eV on average and by at most 0.42, so close levels or spins may be in the wrong order, and 14 of the 60 came out metastable or at or beyond a band's edge. Against 18 measured binding energies HSE06 missed by 0.21 eV on average and by at most 0.74, nearly always binding too strongly. Other functionals' values weren't checked against measurements. Levels in wide-gap oxides and nitrides are probably less sure, since they move with the share of exact exchange. The large cell moved about 95% of r²SCAN's levels and bindings by 0.09 eV or less, though it tends to move a layered host's further. Searching 61 defects again, with three times the random moves, found a lower state in HSE06 for 5 of them, by 0.2 to 0.5 eV, and at 7 of 183 stable charges.", "definitions": "The two parts are nearest neighbours of their kinds of site, and an interstitial lies beside its partner or on an atom beside it. A binding energy is the separate parts' energy less the pair's, so it's positive where they attract. At a fixed charge the parts share it in the cheapest way that their counted states allow, which may leave a hole (h⁺) or an electron (e⁻) to the crystal. At a given Fermi level each has its own stable charge, and electrons come and go at that level. A neutral defect is the lowest of its neutral state and its charged ones with their carriers given to the crystal, at the band's edge or self-trapped. Each charge has the lowest sites, shape and spin that were found for it, so a level may join states on unlike sites. Levels are thermodynamic. Stable charges, structures and unlabelled values are HSE06's. A level at or just beyond an edge is of a localised state, and may lie inside the real gap, above all where HSE06's is too narrow. Another functional's values are for the same charges, from its own valence band, and may lie outside its own gap. They're left out where no such state was obtained in it, or its lowest isn't counted. A state isn't counted if a carrier has over 30% of its weight spread on the far half of the atoms, so shallow, hydrogen-like levels are missing, and such a donor or acceptor shows as charged across the gap. Nor is one in which the host breaks down at an extreme charge, by joining its anions with more holes than the parts bring or by further atoms leaving their sites, though most that have a milder charge's shape do count, as do most pairs with v_O at +2. Such states weren't searched in full. A state's energy is its cell's less the perfect cell's, with its electrons exchanged at the valence band's top and no reservoir for its atoms. Its nearest atoms are in Å from its middle. An atom's moment is the spin in its share of the cell, which can be a neighbour's dangling bond's. A small v is a vacancy.", "notes_with_values_in_HSE06_unless_they_name_another_method": ["Some of these results are doubtful; see the notes after them."], "band_gap_eV": {"HSE06": 2.98, "PBE0": 3.68, "r2SCAN": 1.78}, "binding_energies": {"at_fixed_charge": [{"reaction": "Ga_Zn(+1) + W_In(+3) → Ga_Zn–W_In(+4)", "binding_eV": {"HSE06": -0.73, "PBE0": -0.73, "r2SCAN": -0.76, "r2SCAN_in_the_large_cell": -0.73}}, {"reaction": "Ga_Zn(+1) + W_In(+2) → Ga_Zn–W_In(+3)", "binding_eV": {"HSE06": -0.61, "PBE0": -0.61, "r2SCAN": -0.61, "r2SCAN_in_the_large_cell": -0.55}}, {"reaction": "Ga_Zn(+1) + W_In(+1) → Ga_Zn–W_In(+2)", "binding_eV": {"HSE06": -0.35, "PBE0": -0.35, "r2SCAN": -0.35, "r2SCAN_in_the_large_cell": -0.31}}], "by_fermi_level_in_HSE06": [{"fermi_level": "the valence band's top", "reaction": "Ga_Zn(+1) + W_In(+3) → Ga_Zn–W_In(+4)", "binding_eV": {"HSE06": -0.73}}, {"fermi_level": "mid-gap", "reaction": "Ga_Zn(+1) + W_In(+3) → Ga_Zn–W_In(+4)", "binding_eV": {"HSE06": -0.73}}, {"fermi_level": "the conduction band's bottom", "reaction": "Ga_Zn(+1) + W_In(+1) → Ga_Zn–W_In(+2)", "binding_eV": {"HSE06": -0.35}}], "between_neutral_defects_in_HSE06": {"binding_eV": {"HSE06": -0.35}, "with_their_carriers_in_the_crystal": ["Ga_Zn–W_In(+2)", "Ga_Zn(+1)", "W_In(+1)"]}}, "stable_charges_in_HSE06": [4, 3, 2], "charge_transition_levels": [{"transition": "(+4/+3)", "above_valence_band_eV": {"HSE06": 1.91, "PBE0": 2.29, "r2SCAN": 1.08, "r2SCAN_in_the_large_cell": 0.96}, "below_conduction_band_in_HSE06_eV": 1.07}, {"transition": "(+3/+2)", "above_valence_band_eV": {"HSE06": 2.33, "PBE0": 2.71, "r2SCAN": 1.52, "r2SCAN_in_the_large_cell": 1.56}, "below_conduction_band_in_HSE06_eV": 0.65}], "parts_alone": {"Ga_Zn": {"stable_charges_in_HSE06": [1], "charge_transition_levels": []}, "W_In": {"stable_charges_in_HSE06": [3, 2, 1], "charge_transition_levels": [{"transition": "(+3/+2)", "above_valence_band_eV": {"HSE06": 2.03, "PBE0": 2.41, "r2SCAN": 1.22, "r2SCAN_in_the_large_cell": 1.14}, "below_conduction_band_in_HSE06_eV": 0.95}, {"transition": "(+2/+1)", "above_valence_band_eV": {"HSE06": 2.59, "PBE0": 2.97, "r2SCAN": 1.79, "r2SCAN_in_the_large_cell": 1.79}, "below_conduction_band_in_HSE06_eV": 0.39}]}}, "states": [{"method": "HSE06", "charge": 4, "stable_for_fermi_levels_eV": [0.0, 1.91], "net_spin_μB": 0, "structure": "One W lies on a 6-fold site of In, with 6 O at 1.84 to 2.08 Å. One Ga lies on a 5-fold site of Zn, with 5 O at 1.85 to 2.21 Å. Those two atoms are 3.62 Å apart. Of the host's other atoms, these have drawn together: In–O from 3.38 to 2.40 Å.", "energy_eV": {"HSE06": -5257.799}, "of_which_Kumagai_Oba_correction_eV": 2.058, "nearest_atoms": ["W -0.87 -0.47 -1.52", "Ga 0.87 0.47 1.52", "O -2.19 -1.32 -2.48", "O 2.47 -0.41 1.71", "O 0.91 2.31 1.65", "O -2.06 0.35 -0.36", "O -0.73 -0.47 1.84", "O -0.78 1.12 -2.55", "O 0.70 0.36 -0.44", "O -0.74 -2.10 -0.41", "O 0.62 -1.29 -2.54", "O 0.95 0.54 3.73"], "next_state_found": {"method": "HSE06", "higher_by_eV": {"HSE06": 0.13}, "net_spin_μB": 0, "structure": "One W lies on a 6-fold site of In, with 6 O at 1.86 to 2.04 Å. One Ga lies on a 5-fold site of Zn, with 5 O at 1.84 to 2.18 Å. Those two atoms are 3.67 Å apart."}}, {"method": "HSE06", "charge": 3, "stable_for_fermi_levels_eV": [1.91, 2.33], "net_spin_μB": 1, "structure": "One Ga lies on a 5-fold site of Zn, with 5 O at 1.85 to 2.24 Å. One W lies on a 6-fold site of In, with 6 O at 1.90 to 2.08 Å. Those two atoms are 3.57 Å apart. Its largest moments, in μB, are 0.76 on W.", "energy_eV": {"HSE06": -5255.885}, "of_which_Kumagai_Oba_correction_eV": 1.324, "nearest_atoms": ["Ga 0.00 -0.96 1.51", "W 0.00 0.96 -1.51", "O 1.61 -1.86 1.67", "O 0.05 0.87 1.83", "O -1.61 -1.91 1.70", "O 1.42 0.10 -2.44", "O -1.46 1.73 -0.52", "O -0.06 -0.83 -0.45", "O 0.03 2.69 -2.47", "O -1.48 0.04 -2.56", "O 1.49 1.84 -0.42", "O 0.09 -0.95 3.74"], "next_state_found": {"method": "HSE06", "higher_by_eV": {"HSE06": 0.16}, "net_spin_μB": 1, "structure": "One Ga lies on a 5-fold site of Zn, with 4 O at 1.85 to 1.94 Å. One W lies 0.43 Å from a 6-fold site of In, with 7 O at 1.95 to 2.25 Å. Those two atoms are 3.75 Å apart. Its largest moments, in μB, are 0.74 on W."}}, {"method": "HSE06", "charge": 2, "stable_for_fermi_levels_eV": [2.33, 2.98], "net_spin_μB": 2, "structure": "One Ga lies on a 5-fold site of Zn, with 5 O at 1.85 to 2.26 Å. One W lies on a 6-fold site of In, with 6 O at 2.00 to 2.12 Å. Those two atoms are 3.54 Å apart. Its largest moments, in μB, are 1.51 on W.", "energy_eV": {"HSE06": -5253.554}, "of_which_Kumagai_Oba_correction_eV": 0.632, "nearest_atoms": ["Ga 0.00 0.95 -1.49", "W 0.00 -0.95 1.49", "O -1.61 1.85 -1.70", "O -0.05 -0.88 -1.81", "O 1.61 1.90 -1.70", "O 0.07 0.84 0.45", "O -0.06 -2.70 2.46", "O -1.55 -0.08 2.43", "O 1.58 -1.77 0.53", "O 1.58 -0.01 2.56", "O -1.59 -1.85 0.41", "O -0.09 0.94 -3.75"], "next_state_found": {"method": "HSE06", "higher_by_eV": {"HSE06": 0.09}, "net_spin_μB": 2, "structure": "One Ga lies on a 5-fold site of Zn, with 4 O at 1.85 to 1.91 Å. One W lies 0.36 Å from a 6-fold site of In, with 7 O at 2.05 to 2.24 Å. Those two atoms are 3.69 Å apart. Its largest moments, in μB, are 1.52 on W."}}], "search": {"charges_tried": [0, 1, 2, 3, 4, 5], "r2SCAN_relaxations_in_the_small_cell": 310, "r2SCAN_relaxations_in_the_main_cell": 20, "HSE06_relaxations": 8}, "host_crystal": {"lattice": "relaxed in r²SCAN", "primitive_cell_Å": ["6.6339 0.0247 0.0277", "-1.6478 2.8541 0.0000", "1.6985 0.9806 8.6079"], "atoms_Å": ["Ga 1.6543 2.8578 0.0470", "In 1.6927 2.8800 5.5759", "Ga 0.0327 1.9216 2.4968", "O 1.6350 2.8467 2.2002", "O 0.0520 1.9327 0.3436", "O 6.6606 1.9428 4.4664", "O 5.0066 0.9878 6.7130", "Zn 1.6929 0.9774 8.5639", "In 5.0097 2.8923 5.5897", "Zn 3.3403 1.9285 2.5878", "O 5.0529 2.9173 2.3209", "O 3.2680 1.8868 0.2505", "O 3.3670 1.9440 4.5695", "O 1.6662 0.9620 6.5822"], "static_permittivity_in_r2SCAN_xx_yy_zz": [9.2, 9.1, 17.2], "supercells": {"small": {"atoms": 84, "nearest_image_Å": 9.9}, "main": {"atoms": 168, "nearest_image_Å": 13.2, "matrix": [[-2, -3, 1], [0, 3, -1], [-1, -3, -1]], "k_point": [0.147, 0.187, -0.292]}, "large": {"atoms": 336, "nearest_image_Å": 17.3}}}, "notes_on_the_results": {"notes_with_values_in_HSE06_unless_they_name_another_method": ["Ga_Zn–W_In(+4) fits a point charge poorly, so its correction may be off by 0.3 eV, by a rough estimate.", "W_In(+3) fits a point charge poorly, so its correction may be off by 0.2 eV, by a rough estimate."]}, "run_times": ["search of many r²SCAN relaxations, four at a time, in the small cell, 11 runs (84 atoms): 394 to 4,199 s each on 16 vCPUs (AMD EPYC, Intel Xeon).", "r²SCAN relaxation, in the main cell, 23 runs: 86 to 544 s each on 8 vCPUs (AMD EPYC).", "HSE06 band edges, in the primitive cell (14 atoms): 20 s on 32 vCPUs (AMD EPYC).", "r²SCAN band edges, in the primitive cell, 2 runs (14 atoms): 8 to 75 s each on 32 vCPUs (AMD EPYC).", "HSE06 relaxation, in the main cell, 9 runs: 7 to 18 s each on one H100.", "r²SCAN relaxation, in the large cell: 64 s on 32 vCPUs (AMD EPYC).", "r²SCAN relaxation, in the large cell, 3 runs: 8 to 11 s each on one H100.", "PBE0 relaxation, in the main cell, 4 runs: 7 to 12 s each on one H100.", "PBE0 band edges, in the primitive cell (14 atoms): 19 s on 32 vCPUs (AMD EPYC)."]}